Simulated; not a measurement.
{"step": "Mo(CH3NCH2)(N(CH3)2)* → Mo(N(CH3)2)* + CH3NCH2*", "face": "Mo₃Si(110)", "about": "Part of a network of reactions for the thermal atomic layer deposition of Mo3Si on itself. The slab was cut from the crystal at rev-vdW-DF2's lattice (a = 4.891 Å), and is 6.7 Å thick, with its lowest 44% of atoms held and Si outermost. In rev-vdW-DF2 it had the lowest surface energy of 15 endings of 5 low-index faces that aren't polar, each in its smallest cell, at chemical potentials midway between those of the film's equilibria with its two neighbouring solids. In rev-vdW-DF2's tests of this slab with Cl, CO and an adatom, a finer k-mesh than the energies' moved an energy of adsorption by up to 0.008 eV (0.5%), a wider cell (where the site was the same) by 0.005 eV (0.3%), and more held layers by 0.05 eV (3.1%), where the percentages are of those energies' mean size.", "method": "Plane-wave PAW DFT in our DFT code. rev-vdW-DF2 made the structures and vibrations, from starts that learned potentials proposed, and r²SCAN+rVV10, optB88-vdW and RPBE are single points on those structures. optB88-vdW is close kin to rev-vdW-DF2, so their agreement shows little, and RPBE has no dispersion, so it binds large fragments too weakly. A star marks what is adsorbed. Each fragment is alone in its cell on a clean face, where a film that grows is crowded and rough. Energies are electronic, with no zero-point energy unless they say so. The slab is Mo48Si24, with its lowest 32 atoms held, in a cell of 1.35 nm² by 25 Å, with a dipole correction. Its k-mesh is 2×2 shifted for structures and 3×3 shifted for energies, which are extrapolated from a Gaussian smearing of 0.2 eV. Each energy had a search for lower electronic states. rev-vdW-DF2's also tested for a magnet, and the other methods have spin only where it found one. Wavenumbers are with the slab held still, so by the reduced mass the stretch of a bond to one of its atoms is too low, by up to about half where that atom is much the lighter. Reactants and products are each at their lowest found, and apart, from runs that aren't among those timed here. Atoms count as bonded within 1.22 times the sum of their covalent radii plus 0.1 Å, and hollows of different stacking aren't told apart.", "search": "The learned potential PET-MAD began 18 scans and 40 guesses with the bonds half made, and refined the lowest, which it also tried at 24 other places. Another learned potential climbed from 32 copies of the lowest tops. DFT tried 5 of the lowest paths, and a lower one may exist. Moves between sites and conformers are taken to be faster than the step. One calculator jumped between all these structures, which is the likely cause of any warning on its trajectory's energy.", "known_errors": ["Against 15 barriers of small molecules on Ru, Rh, Ir and NiAl, derived from measurements (three are those of functionals that match molecular beams, one of them RPBE), the mean absolute error was 0.41 eV (46% of the mean size) in rev-vdW-DF2, 0.50 (55%) in r²SCAN+rVV10, 0.35 (39%) in optB88-vdW and 0.16 (18%) in RPBE. On average rev-vdW-DF2 put the 7 from the gas 0.56 eV (77%) too low, the 5 splittings on the surface 0.29 eV (31%) too low and the 3 recombinations 0.28 eV (22%) too high. In rev-vdW-DF2, 29 differences between them of over 0.2 eV (0.87 on average) were 58% off, and 86% had the right sign. So rev-vdW-DF2 missed our pass mark (0.2 eV and 25%, with differences under 50% off and 85% right in sign). RPBE met it. Trends between faces are barely tested. No measured case had a halogen, a precursor or a large ligand, or was on Mo or a silicide.", "In all 26 whole reactions that were checked against tabulated enthalpies (of metal halides, carbonyls and RuO₄), all four methods put the way from the gaseous precursor to the film too far uphill, by a mean 1.6 to 1.9 eV a molecule (47% to 57% of the mean size). Their spread doesn't show this error, and how it's shared among the steps is unknown.", "A random 162 steps were searched again on PET-MAD alone, about three times as hard and from another seed. In rev-vdW-DF2 its top was over 0.1 eV lower (about 14% of a typical barrier) in 24, and that much higher in 11. Only 10 of the lower ones were converged saddles that lead to the products, and those were at most 0.5 eV lower.", "As a test of the program alone, VASP made r²SCAN+rVV10 single points on the same structures for 1099 steps of smaller fragments without spin. Its barriers differed from our DFT code's by a mean 0.004 eV (0.6% of their mean size), and by at most 0.03."], "outcome": "The top is a saddle that was converged on DFT's forces, with a negative curvature along its mode. DFT relaxations from its two sides gave the structures before and after it. Those could stop at 0.05 eV/Å, so either may be a shelf and no true minimum.", "top_above_the_reactants_eV": {"rev-vdW-DF2": 1.2, "r²SCAN+rVV10": 1.23, "optB88-vdW": 1.17, "RPBE": 0.97, "range": "0.26 eV, 23% of their mean size (0.06 eV without RPBE)"}, "reaction_energy_eV": {"rev-vdW-DF2": 0.55, "r²SCAN+rVV10": 0.63, "optB88-vdW": 0.56, "RPBE": 0.55, "range": "0.08 eV, 14% of their mean size (0.08 eV without RPBE)", "signs": "agree"}, "rates": {"about": "By transition-state theory, at kT/h over the highest in free energy of the top and the two sides, with no tunnelling, diffusion or count of equivalent paths. Where two fragments meet, a constant is per site, and is to be multiplied by both coverages. The adsorbate's atoms vibrate harmonically on a rigid slab, with imaginary modes and those under 50 cm⁻¹ raised to that, which understates the entropy of what is loosely bound.", "°C": [200, 300, 400], "forward": {"rev-vdW-DF2_zero_point_change_to_the_top_eV": -0.08, "rev-vdW-DF2_prefactor_over_the_top_at_300_°C_per_s": "6.5e+13", "log10_rate_constant_per_s": {"rev-vdW-DF2": [1.9, 4.0, 5.5], "r²SCAN+rVV10": [1.5, 3.7, 5.3], "optB88-vdW": [2.1, 4.2, 5.7], "RPBE": [4.3, 6.1, 7.3], "range": [2.8, 2.4, 2.0], "range_without_RPBE": [0.6, 0.5, 0.4]}}, "backward": {"rev-vdW-DF2_zero_point_change_to_the_top_eV": -0.07, "rev-vdW-DF2_prefactor_over_the_top_at_300_°C_per_s": "4.6e+13", "log10_rate_constant_per_s": {"rev-vdW-DF2": [7.4, 8.5, 9.3], "r²SCAN+rVV10": [7.9, 9.0, 9.7], "optB88-vdW": [7.8, 8.9, 9.6], "RPBE": [9.9, 10.6, 11.1], "range": [2.5, 2.1, 1.8], "range_without_RPBE": [0.5, 0.5, 0.4]}}}, "in_rev-vdW-DF2": {"apart": {"Mo(CH3NCH2)(N(CH3)2)*": "Mo to 3 Mo and 3 Si; N to 1 Si (×2)", "Mo(N(CH3)2)*": "Mo to 3 Mo and 3 Si; N to 1 Si", "CH3NCH2*": "C to 1 Mo; N to 1 Mo and 1 Si"}, "along_the_path": {"before": {"eV_against_the_top_on_the_structures_mesh": -1.03, "parting_Mo1–N5_Å": 2.1, "bonded": "Mo to 3 Mo and 2 Si; C to 1 Si; N to 1 Mo"}, "top": {"eV_against_the_top_on_the_structures_mesh": 0.0, "parting_Mo1–N5_Å": 3.11, "bonded": "Mo to 3 Mo and 2 Si; C to 1 Si; N to 1 Mo"}, "after": {"eV_against_the_top_on_the_structures_mesh": -0.26, "parting_Mo1–N5_Å": 4.05, "bonded": "Mo to 3 Mo and 3 Si; C to 1 Si; N to 1 Mo"}}, "at_the_top": {"bonds_to_the_slab_Å": {"Mo1–Si(s)": [2.49, 2.52], "Mo1–Mo(s)": [2.64, 2.73, 3.13], "C2–Si(s)": [1.95], "N5–Mo(s)": [2.04]}, "own_bonds_Å": {"C2–N5": 1.46, "N5–C6": 1.45, "Mo1–N14": 1.94, "C10–N14": 1.44, "Mo1–C15": 2.6, "N14–C15": 1.46}, "bader_charge_e": -0.6, "bader_charges_e": {"Mo1": 0.68, "C2": -0.29, "N5": -1.04, "C6": 0.33, "C10": 0.36, "N14": -1.06, "C15": 0.29}, "work_function_eV": {"clean": 4.7, "with_it": 3.83}, "d_band_centre_of_the_bonded_atoms_when_clean_eV": -0.34, "largest_move_of_a_slab_atom_Å": 0.25, "wavenumbers_cm-1": "52i 43 69 78 100 129 138 152 163 185 210 226 271 273 299 311 338 404 527 594 664 886 901 1035 1043 1057 1071 1089 1093 1142 1166 1184 1231 1361 1366 1383 1384 1409 1419 1421 1425 1425 1460 2735 2852 2857 2874 2891 2907 2912 2922 2937 2991 3027", "structure_Å": "Mo1 0.00 0.00 0.99; C2 3.94 -0.42 1.80; H3 4.71 -0.10 2.53; H4 3.44 -1.33 2.17; N5 2.99 0.66 1.55; C6 2.76 1.49 2.72; H7 3.69 2.02 3.00; H8 2.46 0.86 3.59; H9 1.99 2.24 2.53; C10 -1.42 -1.77 3.28; H11 -1.07 -1.86 4.33; H12 -1.16 -2.69 2.74; H13 -2.52 -1.67 3.29; N14 -0.81 -0.63 2.64; C15 -1.04 0.65 3.29; H16 -2.12 0.87 3.40; H17 -0.61 1.48 2.67; H18 -0.54 0.71 4.28; Mo(s) -1.25 1.38 -1.53; Mo(s) 0.77 -0.05 -1.63; Mo(s) -1.65 -1.34 -0.57; Si(s) 0.72 2.22 0.03; Si(s) 0.79 -2.18 0.10; Si(s) 4.81 -0.81 0.10; Mo(s) 3.06 1.15 -0.44"}}, "run_times": ["a search for a fragment's poses with the learned potential PET-MAD (90 atoms): 643 s on 16 vCPUs (AMD EPYC).", "a search for a step's saddles with the learned potential PET-MAD (90 atoms): 1,310 s on 16 vCPUs (Intel Xeon).", "rev-vdW-DF2 search for a saddle and its ends in our DFT code, with the learned potential PET-MAD choosing the steps, 2 runs (90 atoms): 598 to 3,639 s each on 16 vCPUs (AMD EPYC, Intel Xeon).", "rev-vdW-DF2 relaxation of a slab in our DFT code (72 atoms): 31 s on 16 vCPUs (AMD EPYC).", "rev-vdW-DF2 single point on a slab in our DFT code, with a search for lower electronic states, 3 runs (72 to 90 atoms): 15 to 277 s each on 16 vCPUs (AMD EPYC).", "r²SCAN+rVV10 single point on a slab in our DFT code, with a search for lower electronic states, 2 runs (72 to 90 atoms): 108 to 160 s each on 16 vCPUs (AMD EPYC).", "optB88-vdW single point on a slab in our DFT code, with a search for lower electronic states, 2 runs (72 to 90 atoms): 43 to 67 s each on 16 vCPUs (AMD EPYC).", "RPBE single point on a slab in our DFT code, with a search for lower electronic states, 2 runs (72 to 90 atoms): 35 to 106 s each on 16 vCPUs (AMD EPYC, Intel Xeon).", "searches for saddles and their ends with a learned potential, and not DFT (90 atoms): 45 s on one shared H100.", "rev-vdW-DF2 force constants of an adsorbate by finite differences in our DFT code, 3 runs (90 atoms): 538 to 667 s each on 16 vCPUs (AMD EPYC)."]}